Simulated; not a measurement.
{"formula": "SrMoO3", "space_group": "C2/m", "property": "refractive index and optical absorption", "method": {"name": "r²SCAN+U by independent particles, moved to HSE06's gap, without excitons, local fields, phonons or spin–orbit coupling", "program": "dft", "known_error": "We have no test on magnets, and in our tests on 54 other crystals with direct gaps over 1.2 eV, it missed the refractive index measured below the gap by 3% on average."}, "notes": ["In a magnet one shift for all transitions is crude, and those within an ion's own shell, which colour many such crystals, are missing.", "The onsets share the error of HSE06's gap. In our one test on a magnet of a 4d or 5d metal HSE06's gap was about 2 eV wider than the measured one, and in 44 magnetic insulators of 3d metals it missed by 0.7 eV on average.", "The remaining notes are on the crystal's structure and ground state.", "The gap in r²SCAN+U may be too narrow, but a U on Mo or W can also open a gap in a crystal that is really a metal.", "r²SCAN+U can choose the wrong magnetic order, or give one to a crystal that really has none.", "With a U, an order of the d orbitals can distort a crystal far more than it really does."], "caution": "Some of these results are doubtful; see the notes after them.", "values": {"refractive_index_at_long_wavelengths": 2.81, "electronic_permittivity": 8.2, "refractive_index_at_589_nm": 1.96, "refractive_index_at_589_nm_by_polarisation": {"along a": 0.65, "along b": 2.6, "perpendicular to the ab plane": 2.63}, "birefringence_at_long_wavelengths": 1.236, "birefringence_at_589_nm": 1.978, "abbe_number": null, "onset_of_direct_absorption_at_1_per_μm_eV": 1.31, "onset_above_band_gap_eV": 0.26, "onset_of_direct_absorption_at_10_per_μm_eV": 1.4, "direct_absorption_at_589_nm_per_μm": 21, "efficiency_of_an_ideal_solar_cell_0.5_μm_thick_by_direct_absorption_percent": 27.0}, "structure": {"cell": {"a": 7.875, "b": 8.085, "c": 5.596, "beta": 133.93}, "sites": [["Sr", "4i", 0.2489, 0, 0.4987], ["Mo", "4e", 0.25, 0.25, 0], ["O", "4g", 0, 0.2219, 0], ["O", "4h", 0, 0.2145, 0.5], ["O", "4i", 0.3063, 0, 0.0577]], "relaxed_in": "r²SCAN+U (U = 2.7 eV on Mo)", "starting_structure": "a calculated one from the Materials Project"}, "ground_state": {"method": "r²SCAN+U", "program": "dft", "energy_above_hull_meV_per_atom": 9, "magnetic_order": "antiferromagnetic"}, "notes_on_the_results": {"notes": ["Every transition is moved up by 0.20 eV, which makes the least direct gap 1.10 eV, as in HSE06. The band gap in HSE06 is 1.05 eV, and without phonons nothing is absorbed between the two.", "The transition across r²SCAN+U's least direct gap is forbidden or nearly so: its Kane energy 2|p|²/m is under 0.01 eV. The first transition at that point whose mean Kane energy is 1 eV or more lies 0.33 eV higher.", "Some polarisation reaches 1 per μm at 1.19 eV, and at 1.43 eV all of them do, a spread of 0.24 eV.", "Up to 8 eV, the mean ε₂, smoothed, has peaks of 17 at 1.5 eV, 4.4 at 2.9 eV, 4.0 at 3.8 eV and 5.2 at 6.3 eV.", "Light of 589 nm lies above the direct gap, so the index there is the real part of a complex one, which we haven't tested and which can change fast with the wavelength. The mean index doesn't rise from 656 nm to 486, where it is 2.10 and 2.04, so it has no Abbe number.", "The mean indices, the absorption, its onsets and the efficiency are from n and k averaged over the three principal polarisations, whose permittivities are the eigenvalues of the complex tensor. The electronic permittivity is the mean of those eigenvalues in the static limit, and so needn't be the mean index squared. At 589 nm the three polarisations have indices of 0.65, 2.60 and 2.63, and coefficients 4πk/λ of 57, 2.2 and 3.4 per μm. The onsets that are given for single polarisations are for linear ones, which needn't be these. Where the polarisations differ much, a real film or powder can be far from their mean, depending on its grains' size and orientation. For the first polarisation, ε₁ is negative, and a flat face would reflect 73% of the light, so the coefficient says how fast light dies away inside the crystal, and not how much of a beam is absorbed. Strong transitions at lower photon energies push at least one polarisation's ε₁ near or below zero there. Local fields and those transitions' lifetimes would move and weaken that resonance, so the values at this wavelength are only rough.", "Sunlight (AM1.5G) offers 45.5 mA/cm² above the band gap of 1.05 eV, of which a film 500 nm thick on a mirror, with no reflection at its front, absorbs 38.7. With only the radiative loss of a perfect absorber with that gap, a film's efficiency would be 27.0%.", "HSE06 can hold up moments and open a false gap in a compound of a 4d or 5d metal that is really a metal, as many ruthenates and molybdates are.", "The remaining notes are on the crystal's structure and ground state.", "The crystal's relaxation began in space group Imma with 10 atoms in the primitive cell, and didn't keep that symmetry.", "The crystal lies 9 meV per atom above another structure of this formula, one from the Materials Project in space group P-1.", "Against the structure on which the magnetic orders were first compared, the lowest one's relaxation strains the crystal by up to 1.3% and shifts atoms by up to 0.08 Å."]}, "run_times": {"this_property": ["HSE06 single point with band energies, 2 runs (20 atoms, 30 k-points, bands at 5 k-points, spin-polarised): 4.0 to 8.8 min each on 16 vCPUs (AMD EPYC).", "PBEsol+U single point, 2 runs (20 atoms, 16 k-points, spin-polarised): 27 to 40 s each on 4 vCPUs (Intel Xeon).", "PBEsol+U search for the lowest filling of the orbitals (20 atoms, 16 k-points, spin-polarised, light settings): 3.1 min on 4 vCPUs (AMD EPYC).", "r²SCAN+U single point with independent-particle optics, 2 runs (20 atoms, 150 k-points, spin-polarised): 41 s (1 k-point for the optics, 66 empty bands) and 28 min (97 empty bands) on 16 vCPUs (AMD EPYC).", "Together these used 11 vCPU-hours."]}}